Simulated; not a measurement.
{"formula": "BaCrWO6", "space_group": "C2", "property": "Bader charges", "method": {"name": "r²SCAN+U (U = 1 eV on Cr and 3 eV on W), with Bader's analysis of the density", "program": "our DFT code", "known_error": "In our tests on over 100 crystals, our DFT code's and VASP's mean charges of an element differed by 0.01 e in the median, and by about 0.3 e at most, in perchlorates, where our DFT code's match a calculation with all the electrons."}, "notes": ["A Bader charge is not an oxidation state: in a salt it's usually smaller, and in an alloy it also counts how the atoms share the space.", "Our own script averages the atoms' charges, and gives any maximum of the density on a bond between two like atoms of a non-metal or metalloid to those atoms.", "The values leave out spin–orbit coupling.", "The remaining notes are on the crystal's structure and ground state.", "In our tests on oxides, the gap in r²SCAN with a U missed measured ones by 0.5 eV on average, and was about as often too wide as too narrow.", "r²SCAN+U can choose the wrong magnetic order, or give one to a crystal that really has none."], "caution": "The crystal's structure or ground state is in some doubt; see the notes after the results.", "values": {"mean_charges_e": {"Ba": 1.72, "Cr": 2.08, "W": 3.18, "O": -1.16}, "mean_basin_volumes_Å3": {"Ba": 25.4, "Cr": 6.9, "W": 8.7, "O": 15.0}}, "structure": {"cell": {"a": 5.071, "b": 9.101, "c": 5.675, "beta": 91.91}, "sites": [["Ba", "2a", 0, 0, 0], ["Cr", "2b", 0, 0.3421, 0.5], ["W", "2b", 0, 0.6665, 0.5], ["O", "4c", 0.1067, 0.5013, 0.3127], ["O", "4c", 0.2029, 0.2045, 0.3014], ["O", "4c", 0.2052, 0.7966, 0.3066]], "relaxed_in": "r²SCAN+U (U = 1 eV on Cr and 3 eV on W)", "starting_structure": "a calculated one from the Alexandria database"}, "ground_state": {"method": "r²SCAN+U", "program": "our DFT code", "energy_above_hull_meV_per_atom": 87, "magnetic_order": "ferromagnetic", "kind_of_order_is_decided_in_this_method": false}, "notes_on_the_results": {"notes": ["The remaining notes are on the crystal's structure and ground state.", "The magnetic order is undecided, since the lowest states are too close to rank with confidence."]}, "run_times": {"this_property": ["Our DFT code, r²SCAN+U single point with Bader charges (9 atoms, 320 k-points, spin-polarised): 38 s on 16 vCPUs (AMD EPYC)."]}}